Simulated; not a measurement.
{"formula": "Mg4Zn3", "space_group": "R-3", "property": "orbital make-up of the electronic states", "method": {"name": "r²SCAN, with Löwdin's projections of the states", "program": "our DFT code", "known_error": "In our tests on 61 crystals, our DFT code and VASP agreed within 0.05 eV on a centre and 1 point on a share nine times in ten, but another choice of orbitals often changes a share by 10 to 60% of itself, and typically moves a centre by 0.1 eV, or by 0.3 for an early metal's d and 0.7 for a metal's p."}, "notes": ["Our DFT code projects the states on free atoms' orbitals, made orthogonal by Löwdin's method, and our own script averages over energy, so counts and shares are approximate.", "A shell's centre is the mean energy of the middle 80% of its filled states, over all its element's atoms, and its marks are the means around their 10% and 90% points. Its count includes its share of the bonds, so a formally empty shell has one too.", "In our tests against measurement (in arXiv:1505.05245 and arXiv:2007.11150), r²SCAN put the d states of Zn and Cd 1.6 to 3.2 eV too high.", "Energies are from the Fermi level, and states are counted down to −17 eV. A shell may have gaps between its marks, so its centre is a mean and needn't be a level. Weight in a distant band can pull a mark far out, and the centre too.", "Densities of states are of both spins, and are converged to about 5%, except beside narrow peaks and in dips. Those at the Fermi level are averaged over about 0.1 eV, so beside a steep edge they take in its tail."], "caution": "Some of these results are doubtful; see the notes after them.", "values": {"filled_shells": {"Zn 3d": {"electrons_per_atom": 10.0, "centre_eV": -7.66, "lower_mark_eV": -7.8, "upper_mark_eV": -7.5}}, "states_at_the_fermi_level_per_eV_per_atom": 0.28, "mean_states_per_eV_per_atom_in_ranges_from_the_fermi_level": {"−1.5 to 0 eV": 0.3, "−0.3 to 0 eV": 0.3, "0 to 0.3 eV": 0.28, "0 to 1.5 eV": 0.33}, "shares_at_the_fermi_level_percent": {"Zn 3d": 1, "the rest": 99}, "states_at_the_fermi_level_per_eV_per_atom_of_its_element": {"Zn 3d": 0.004}}, "structure": {"cell": {"a": 12.328, "c": 5.76}, "sites": [["Mg", "3a", 0, 0, 0], ["Mg", "3b", 0, 0, 0.5], ["Mg", "18f", 0.0511, 0.2492, 0.1796], ["Zn", "18f", 0.0499, 0.2325, 0.687]], "relaxed_in": "r²SCAN", "starting_structure": "a calculated one from the Alexandria database"}, "ground_state": {"method": "r²SCAN", "program": "our DFT code", "energy_above_hull_meV_per_atom": 54, "magnetic_order": "none"}, "notes_on_the_results": {"notes": ["Within 1.5 eV of the Fermi level the density of states, per eV and atom and averaged over about 0.1 eV, is highest (0.35) at +0.75 eV. Within 1.5 eV of the Fermi level it is lowest (0.27) at −0.90 eV.", "The rest of the states lies in shells that aren't named, such as most elements' outer s, or in no orbital, as between the atoms. At the Fermi level it is so large that the named shells are a poor description. Most metals' empty p shells aren't projected on, so their neighbours' counts and shares take in part of that weight.", "The remaining notes are on the crystal's structure and ground state.", "Another structure of this formula, one from Alexandria in space group P6/mmm, lies 21 meV per atom below the crystal."]}, "run_times": {"this_property": ["Our DFT code, r²SCAN single point with density of states (14 atoms, 7×7×7 k-mesh, 13×13×13 k-mesh for the density of states): 58 s on 16 vCPUs (Intel Xeon)."]}}